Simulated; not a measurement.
{"formula": "Ti2OsPtSb2", "space_group": "I-42d", "property": "refractive index and optical absorption", "method": {"name": "r²SCAN by independent particles, moved to HSE06's gap, without excitons, local fields, phonons or spin–orbit coupling", "program": "dft", "known_error": "In our tests on 54 crystals with direct gaps over 1.2 eV, it missed the refractive index measured below the gap by 3% on average, while Abbe numbers were about a quarter too high, and absorption near the edge was often only half the measured."}, "notes": ["If p, d or f levels of Os, Pt and Sb form a band edge, spin–orbit coupling mixes them, which can brighten a weak or forbidden transition, though not one that parity forbids.", "The onsets share the error of HSE06's gap. In our tests on 13 compounds of Ru, Rh or Os without moments, to which it gave under 2.3 eV, HSE06's gap was always wider than the measured one, by 0.35 eV on average.", "The remaining notes are on the crystal's structure and ground state.", "With spin–orbit coupling a gap in r²SCAN is usually too narrow, so it needn't be nearer the real one than the gap without."], "caution": "Some of these results are doubtful; see the notes after them.", "values": {"refractive_index_at_long_wavelengths": 3.97, "electronic_permittivity": 15.7, "refractive_index_at_589_nm": 5.31, "refractive_index_at_589_nm_by_polarisation": {"across c": 5.32, "along c": 5.29}, "birefringence_at_long_wavelengths": 0.003, "birefringence_at_589_nm": 0.034, "abbe_number": null, "onset_of_direct_absorption_at_1_per_μm_eV": 1.95, "onset_above_band_gap_eV": 0.33, "onset_of_direct_absorption_at_10_per_μm_eV": 2.22, "direct_absorption_at_589_nm_per_μm": 6.1, "efficiency_of_an_ideal_solar_cell_0.5_μm_thick_by_direct_absorption_percent": 19.6}, "structure": {"cell": {"a": 6.172, "c": 12.315}, "sites": [["Ti", "8d", 0.2431, 0.25, 0.125], ["Os", "4a", 0, 0, 0], ["Pt", "4b", 0, 0, 0.5], ["Sb", "8d", 0.755, 0.25, 0.125]], "relaxed_in": "r²SCAN", "starting_structure": "a calculated one from the Open Quantum Materials Database"}, "ground_state": {"method": "r²SCAN", "program": "dft", "energy_above_hull_meV_per_atom": 0, "magnetic_order": "none"}, "notes_on_the_results": {"notes": ["Every transition is moved up by 0.54 eV, which makes the least direct gap 1.61 eV, as in HSE06. That is also its band gap.", "The transition across r²SCAN's least direct gap, at Γ, is forbidden or nearly so: its Kane energy 2|p|²/m is under 0.01 eV. The first transition at that point whose mean Kane energy is 1 eV or more lies 1.14 eV higher.", "Direct absorption that is under 1 per μm, but can still matter in a thick piece, begins at the least direct gap of 1.61 eV.", "The polarisations' onsets lie close together: their spread, from where one reaches 1 per μm to where all do, is 0.05 eV.", "Up to 9 eV, the mean ε₂, smoothed by 0.1 eV, has peaks of 26 at 3.0 eV and 21 at 4.6 eV.", "Light of 589 nm lies above the direct gap, so the index there is the real part of a complex one, which we haven't tested and which can change fast with the wavelength. The mean index rises by 0.4623 from 656 to 486 nm, for an Abbe number of 9.3, which doesn't count, since the crystal absorbs at or near those wavelengths.", "Sunlight (AM1.5G) offers 25.0 mA/cm² above the band gap of 1.61 eV, of which a film 500 nm thick on a mirror, with no reflection at its front, absorbs 16.3. With only the radiative loss of a perfect absorber with that gap, a film's efficiency would be 19.6%.", "Spin–orbit coupling, which is left out, narrows the least direct gap by 0.11 eV, and may move the onsets by as much.", "The remaining notes are on the crystal's structure and ground state.", "Without spin–orbit coupling, a narrow gap in r²SCAN of a compound of Sb, Te, Hg or Tl can be too wide as well as too narrow."]}, "run_times": {"this_property": ["HSE06 single point with band energies (12 atoms, 75 k-points, bands at 7 k-points): 43 s on 16 vCPUs (AMD EPYC).", "r²SCAN single point with independent-particle optics (12 atoms, 75 k-points, 174 bands, k·p interpolation between the k-points): 71 s on 4 vCPUs (Intel Xeon).", "r²SCAN single point with independent-particle optics (12 atoms, 75 k-points, 1 k-point for the optics, 58 empty bands): 25 s on 4 vCPUs (Intel Xeon).", "Together these used 18 vCPU-minutes."]}}